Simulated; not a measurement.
{"formula": "MgFeRhPd", "space_group": "F-43m", "property": "relaxed structure and formation energy", "method": {"name": "r²SCAN", "program": "dft", "known_error": "On magnetic metals in our tests, it missed measured formation enthalpies by 0.08 eV per atom and volumes by 2% on average. Its competing phases and elements may have used any of our builds. Put on one zero, their energies agreed within 0.13 meV per atom in nine of ten, but about one magnetic run in fifty ended in another state."}, "notes": ["A learned potential took the relaxation's first steps, and DFT finished it. No distortion of lower symmetry was looked for, except any that an order of spins or orbitals brings, so the crystal may be unstable against one.", "The hull is built from a list of measured and predicted phases of these elements, in the same method. Most of those were relaxed by a learned potential and then loosely by DFT, which in a few left the potential's cell as it was.", "In our tests the cohesive energies of 22 transition metals missed by 0.4 eV per atom on average, and a compound carries its elements' errors in proportion.", "The states at the Fermi level are averaged over about 0.1 eV.", "Our list of phases has no other structure of this formula, so none was compared.", "r²SCAN puts the magnetic metals Cr, Fe and Co too low in energy beside many of their compounds, so one that has been made can seem unstable, most of all where that element is among its competing phases. In our tests, the formation energies of CoSb, Co₂P, Zr₂Co, HfCo₂, FeGe, FeSi and Cr₃Si lay about 0.1 to 0.2 eV per atom above measured ones, but those of Pt's alloys with Cr or Fe (CrPt₃, FePt, FePt₃ and Fe₃Pt) lay about as far below.", "r²SCAN can give a metal moments that are too large, or that the real one lacks, and can choose the wrong order."], "structure": {"cell": {"a": 6.109}, "sites": [["Mg", "4a", 0, 0, 0], ["Fe", "4b", 0.5, 0.5, 0.5], ["Rh", "4c", 0.25, 0.25, 0.25], ["Pd", "4d", 0.75, 0.75, 0.75]], "relaxed_in": "r²SCAN", "before_relaxation": {"source": "a calculated one from the Alexandria database", "space_group": "F-43m", "cell": {"a": 6.155}, "sites": [["Mg", "4a", 0, 0, 0], ["Fe", "4b", 0.5, 0.5, 0.5], ["Rh", "4c", 0.25, 0.25, 0.25], ["Pd", "4d", 0.75, 0.75, 0.75]]}}, "values": {"formation_energy_eV_per_atom": -0.38, "energy_above_hull_meV_per_atom": 96, "cohesive_energy_eV_per_atom": 4.36, "band_gap_eV": 0.0, "states_at_fermi_level_per_eV_per_atom": 0.64, "unenhanced_sommerfeld_coefficient_mJ_per_K2_per_mol_of_atoms": 1.51, "density_g_per_cm3": 8.43, "volume_Å3_per_atom": 14.25, "magnetic_order": "ferromagnetic", "kind_of_order_is_decided_in_this_method": true, "net_moment_μB_per_formula_unit": 4.16, "dimensions_of_bonding": 3, "is_polar": false, "nearest_neighbours_Å": {"Fe–Rh": 2.65, "Mg–Pd": 2.65, "Mg–Rh": 2.65}, "neighbours": {"Mg": "4 Pd at 2.65 Å, 4 Rh at 2.65 Å and 6 Fe at 3.05 Å", "Fe": "4 Rh at 2.65 Å, 4 Pd at 2.65 Å and 6 Mg at 3.05 Å", "Rh": "4 Mg at 2.65 Å, 4 Fe at 2.65 Å and 6 Pd at 3.05 Å", "Pd": "4 Mg at 2.65 Å, 4 Fe at 2.65 Å and 6 Rh at 3.05 Å"}, "lowest_mixture_of_other_formulas": [{"formula": "FeRh", "space_group": "Pm-3m", "share_of_atoms": 0.5, "formation_energy_eV_per_atom": -0.235, "structure_is_from": "the Materials Project"}, {"formula": "MgPd", "space_group": "Pm-3m", "share_of_atoms": 0.5, "formation_energy_eV_per_atom": -0.717, "structure_is_from": "the Materials Project"}], "energy_above_that_mixture_meV_per_atom": 96}, "notes_on_the_results": {"notes": ["The formation energy is relative to hcp Mg, ferromagnetic bcc Fe, fcc Rh and fcc Pd (ferromagnetic in r²SCAN, unlike the real metal; the moments lower that metal by about 10 meV per Pd atom)."]}, "run_times": {"relaxation_and_ground_state": ["The learned potential PET-OMat, first guess at the structure, which DFT may not use (4 atoms): 7 s on 4 vCPUs (AMD EPYC).", "r²SCAN single point, 9 runs: from 7 s (4 atoms, 8×8×8 k-mesh, light settings) to 2.1 min (8 atoms, 768 k-points, spin-polarised) on 4 vCPUs (Intel Xeon), summing to 4.6 min.", "r²SCAN relaxation (4 atoms, 9×9×9 k-mesh, spin-polarised, 5 steps): 13 s on 4 vCPUs (Intel Xeon).", "r²SCAN relaxation, 2 runs (spin-polarised): 9 s (8 atoms, 360 k-points, 5 steps) and 11 s (4 atoms, 16×16×16 k-mesh, 4 steps) on 16 vCPUs (AMD EPYC).", "r²SCAN single point with band energies (4 atoms, 16×16×16 k-mesh, bands at 132 k-points, spin-polarised): 87 s on 4 vCPUs (Intel Xeon).", "Together these used 31 vCPU-minutes."]}}